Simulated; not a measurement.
{"material": "amorphous Ti₄₀Al₃₃Hf₂₇ oxide", "nominal_atomic_percent": {"Al": 11.64, "Hf": 9.52, "O": 64.73, "Ti": 14.11}, "how_its_cells_were_made": "The learned potential PET-MAD-S 1.6 cooled 6 melts of about 101 atoms (starting temperature 3600 to 4300 K) at 78 to 94 K/ps, with its pressure corrected to DFT's, to 45% of their starting temperature, and then to 300 K in a few ps. VASP, in r²SCAN+rVV10 without spin, then relaxed each glass's atoms and volume at 0 K. Springs kept the hot anions from pairing. So fast a quench leaves more disorder than a real glass has, and the composition may really crystallise or unmix.", "cell": "Number 2 of 6. One cell's values scatter about the glass's.", "atoms_in_the_cell": {"Al": 12, "Hf": 9, "O": 64, "Ti": 14}, "structure": {"method": "A learned potential's quench, last relaxed in r²SCAN+rVV10 by our DFT code.", "cubic_cell_side_angstrom": 10.569, "positions_angstrom": {"Al": [[4.47, 8.67, 8.13], [2.99, 0.94, 0.41], [6.63, 7.37, 9.75], [2.82, 6.43, 9.32], [6.9, 10.31, 8.67], [4.67, 6.31, 1.71], [2.23, 7.87, 3.37], [5.87, 7.04, 4.83], [5.43, 4.62, 3.8], [3.49, 8.89, 0.68], [4.38, 1.13, 8.38], [3.17, 2.87, 5.15]], "Hf": [[9.12, 4.77, 4.81], [10.2, 7.7, 9.94], [1.05, 0.46, 8.16], [8.04, 2.88, 2.13], [4.1, 9.81, 5.44], [1.21, 0.15, 4.89], [6.92, 9.91, 3.58], [7.85, 6.45, 1.68], [0.53, 7.97, 6.86]], "O": [[10.47, 4.64, 8.72], [2.67, 4.27, 6.15], [2.44, 6.85, 4.79], [6.09, 2.14, 2.43], [8.24, 10.45, 9.8], [9.17, 0.77, 1.45], [4.39, 10.43, 0.79], [8.44, 9.46, 4.8], [2.93, 1.14, 5.42], [5.47, 8.65, 4.3], [10.51, 3.65, 5.68], [3.47, 7.69, 2.02], [2.18, 3.97, 9.8], [1.71, 1.83, 1.24], [5.81, 0.95, 9.33], [8.5, 4.56, 6.79], [4.81, 3.14, 4.65], [0.21, 0.83, 10.01], [2.66, 9.48, 4.02], [9.59, 5.97, 0.52], [10.01, 6.63, 5.52], [7.41, 4.58, 1.48], [3.72, 5.69, 0.23], [9.79, 3.19, 0.54], [8.93, 6.18, 3.34], [9.72, 3.47, 3.21], [2.84, 0.73, 9.19], [7.33, 6.87, 5.74], [4.16, 2.65, 7.62], [6.05, 8.77, 8.91], [6.72, 10.29, 1.58], [10.2, 9.14, 0.82], [0.5, 0.83, 3.14], [1.24, 6.55, 10.12], [1.27, 2.51, 7.74], [9.14, 2.1, 8.32], [6.04, 6.3, 3.14], [7.35, 1.97, 6.25], [2.0, 6.89, 7.53], [4.35, 7.9, 6.55], [1.98, 9.75, 6.75], [7.38, 2.17, 0.28], [7.92, 1.19, 3.95], [3.72, 5.4, 8.15], [4.86, 5.65, 5.23], [5.97, 7.0, 0.73], [2.05, 9.88, 0.86], [5.54, 0.48, 4.7], [10.35, 0.72, 6.33], [4.14, 2.4, 0.49], [4.61, 10.29, 7.38], [0.26, 8.95, 5.11], [3.56, 8.13, 9.57], [8.14, 7.91, 10.52], [0.37, 9.12, 8.61], [1.44, 4.42, 1.59], [0.53, 7.79, 2.92], [7.76, 10.13, 7.19], [2.06, 3.07, 3.81], [4.28, 4.67, 2.39], [7.2, 3.92, 4.11], [8.19, 8.47, 2.55], [6.89, 6.15, 8.58], [9.49, 7.22, 8.05]], "Ti": [[0.84, 2.89, 2.62], [2.83, 3.74, 7.99], [0.48, 0.23, 1.29], [3.28, 6.12, 6.2], [8.53, 0.48, 5.92], [3.17, 4.05, 0.87], [9.08, 1.72, 10.06], [10.13, 3.42, 7.42], [8.07, 6.26, 7.27], [5.77, 1.34, 0.83], [8.37, 9.67, 0.92], [9.67, 7.87, 4.0], [0.27, 4.71, 10.53], [6.45, 2.16, 4.75]]}}, "density": {"method": "The volume that VASP's r²SCAN+rVV10 gave after the learned potential's quench.", "known_error": "It was 4% from the measured density (root mean square) in 45 oxide glasses and dense films.", "g_per_cm3": 5.1}, "thermal_conductivity": {"method": "Calculated by the harmonic theory of Allen and Feldman, in r²SCAN+rVV10 without spin, by our plane-wave PAW DFT code. That relaxed the cell's atoms again at its volume, to 0.003 eV/Å, and found its force constants by perturbation theory, at 500 eV and Γ. They were interpolated to 4×4×4 wavevectors, with the long-ranged forces of the Born charges. A mode's diffusivity sums its couplings to the others by the heat flux, and we gave that sum's delta function a Gaussian's standard deviation of 1.3 meV, which is four spacings of the lower half of the modes. The modes have Bose–Einstein statistics, and the structure is frozen at every temperature. Anharmonicity, the long free paths of sound waves, any electrons' heat and a film's interfaces are left out.", "known_error": "It usually reads low, and it failed its check on films. For about 55 bulk oxide glasses at room temperature, it gave a median 0.8 of the measured value, and 0.65 to 1.1 for eight in ten. About a quarter of those were measured as diffusivities, which we multiplied by our own heat capacities. For 19 oxide and nitride films the median was 0.8 too, but that range was 0.5 to 1.6, and it predicted the changes between one laboratory's films no better than assuming none. In–Zn and In–Ga–Zn oxides read 0.45 to 0.75, and no oxide of Hf or Zr could be checked. Other temperatures are nearly unchecked, and the cold values can be much lower still, as Si₃N₄'s was at 100 K.", "at_300_k_w_per_m_k": 0.935, "along_x_y_and_z_at_300_k_w_per_m_k": [0.913, 0.906, 0.988], "by_temperature_w_per_m_k": {"100 K": 0.395, "150 K": 0.588, "200 K": 0.74, "250 K": 0.852, "300 K": 0.935, "400 K": 1.04, "500 K": 1.1, "600 K": 1.14}}, "dielectric_response": {"method": "Perturbation theory in r²SCAN+rVV10 by our DFT code, on a shifted 2×2×2 mesh, with the ions' part from the harmonic modes at Γ. One soft mode can dominate that part in a cell.", "known_error": "These weren't themselves checked against measurements. In 356 oxide cells both constants were a median 2% above those of a method in VASP, whose static constant erred by about 25% against measured oxides. That one was 1.6 to 1.8 times too high for five of nine films with much La or Zr, and only 0.4 to 0.6 of the four highest measured constants, those of Nb₂O₅, SrTa₂O₆, LaLuO₃ and a bismuth borate.", "electronic_dielectric_constant": 4.09, "static_dielectric_constant": 15.8, "mean_born_charges_e": {"Al": 3.14, "Hf": 4.92, "O": -2.29, "Ti": 4.61}}, "run_times": ["r²SCAN+rVV10 relaxation, perturbation theory with a field and Allen–Feldman sums in our DFT code (99 atoms): 603 s on 16 vCPUs (AMD EPYC)."]}